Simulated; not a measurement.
{"formula": "Li2CeYTe4", "space_group": "P2/m", "property": "band gap", "method": {"name": "HSE06, without phonons or spin–orbit coupling", "program": "dft", "known_error": "We have no test on such magnets, and in our tests on 44 magnetic insulators of 3d metals HSE06 missed the measured gap by 0.7 eV on average."}, "notes": ["Whether the gap is direct is judged in the zone of the magnetic cell, which is twice as large as the crystal's primitive cell and folds its bands.", "Spin–orbit coupling, which is left out, splits a partly filled f shell, and may change this gap markedly.", "The remaining notes are on the crystal's structure and ground state.", "r²SCAN leaves the 4f electron of trivalent Ce at the Fermi level, which can make an insulator a metal. A partly filled 4f shell has several states in r²SCAN, and a calculation can end in one that is up to 0.1 eV per atom above the lowest.", "r²SCAN+rVV10 can choose the wrong magnetic order, or give one to a crystal that really has none."], "caution": "The crystal's structure or ground state is in some doubt; see the notes after the results.", "structure": {"cell": {"a": 7.475, "b": 4.407, "c": 7.642, "beta": 109.84}, "sites": [["Li", "1a", 0, 0, 0], ["Li", "1f", 0, 0.5, 0.5], ["Ce", "1e", 0.5, 0.5, 0], ["Y", "1g", 0.5, 0, 0.5], ["Te", "2m", 0.2391, 0, 0.7381], ["Te", "2n", 0.2435, 0.5, 0.2559]], "relaxed_in": "r²SCAN+rVV10", "starting_structure": "a calculated one from the Alexandria database"}, "values": {"band_gap_eV": 1.6, "gap_type": "indirect, but nearly direct", "least_direct_gap_eV": 1.61, "band_gap_with_spin_orbit_eV": null}, "ground_state": {"method": "r²SCAN+rVV10", "program": "dft", "energy_above_hull_meV_per_atom": 11, "band_gap_eV": 0.74, "band_gap_with_spin_orbit_eV": 0.68, "magnetic_order": "antiferromagnetic", "kind_of_order_is_decided_in_this_method": false}, "notes_on_the_results": {"notes": ["HSE06 with spin–orbit coupling isn't set up here for magnets. The change that the coupling makes in r²SCAN+rVV10 would leave a gap of 1.54 eV, but what it does to this partly filled shell there needn't hold in HSE06.", "The remaining notes are on the crystal's structure and ground state.", "The magnetic order is undecided, since the lowest states are too close to rank with confidence.", "The gap depends on the order: in r²SCAN+rVV10 and on the same k-points, another state, with a net moment of 1.0 μB per formula unit, has a gap that is 0.07 eV narrower."]}, "run_times": {"this_property": ["HSE06 single point with band energies (16 atoms, 20 k-points, bands at 7 k-points, spin-polarised): 14 min on 16 vCPUs (Intel Xeon)."]}}